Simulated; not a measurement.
{"formula": "Cs2Y2UTe6", "space_group": "C2/m", "property": "Bader charges", "method": {"name": "r²SCAN+rVV10, with Bader's analysis of the density", "program": "our DFT code", "known_error": "In our tests on over 100 crystals, our DFT code's and VASP's mean charges of an element differed by 0.01 e in the median, and by about 0.3 e at most, in perchlorates, where our DFT code's match a calculation with all the electrons."}, "notes": ["A Bader charge is not an oxidation state: in a salt it's usually smaller, and in an alloy it also counts how the atoms share the space.", "Our own script averages the atoms' charges, and gives any maximum of the density on a bond between two like atoms of a non-metal or metalloid to those atoms.", "The values leave out spin–orbit coupling.", "The remaining notes are on the crystal's structure and ground state.", "A partly filled 5f shell has several states in r²SCAN, and a calculation can end in one that is up to 0.1 eV per atom above the lowest, with another gap and another ranking of the magnetic orders.", "The ground state's moments on uranium are the spins alone, without the orbital moments that spin–orbit coupling brings. The real moments on uranium, and their order, may be quite different, or they may vanish.", "With moments on an open 5f shell, the gap in r²SCAN+rVV10 was typically one to two thirds of HSE06's in our tests, both without spin–orbit coupling, which may narrow them.", "With spin–orbit coupling a gap in r²SCAN+rVV10 is usually too narrow, so it needn't be nearer the real one than the gap without.", "r²SCAN+rVV10 can choose the wrong magnetic order, or give one to a crystal that really has none."], "caution": "The crystal's structure or ground state is in some doubt; see the notes after the results.", "structure": {"cell": {"a": 7.636, "b": 13.242, "c": 9.448, "beta": 105.78}, "sites": [["Cs", "4g", 0, 0.1668, 0], ["Y", "4h", 0, 0.3324, 0.5], ["U", "2c", 0, 0, 0.5], ["Te", "4i", 0.2692, 0, 0.309], ["Te", "8j", 0.2318, 0.1645, 0.6922]], "relaxed_in": "r²SCAN+rVV10", "starting_structure": "a calculated one from the Alexandria database"}, "values": {"mean_charges_e": {"Cs": 0.78, "Y": 1.87, "U": 1.81, "Te": -1.19}, "mean_basin_volumes_Å3": {"Cs": 40.4, "Y": 16.6, "U": 22.7, "Te": 49.6}}, "ground_state": {"method": "r²SCAN+rVV10", "program": "our DFT code", "energy_above_hull_meV_per_atom": 25, "magnetic_order": "antiferromagnetic"}, "notes_on_the_results": {"notes": ["The basins leave out 6% of the cell, where the density is under 0.001 electrons per bohr³.", "The remaining notes are on the crystal's structure and ground state.", "The ground state's band edges weren't searched for again with spin–orbit coupling, so its gap with that may be too wide."]}, "run_times": {"this_property": ["Our DFT code, r²SCAN+rVV10 single point with Bader charges (22 atoms, 48 k-points, spin-polarised): 8.1 min on 16 vCPUs (Intel Xeon)."]}}